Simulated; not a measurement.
{"formula": "Li2BaSbH", "space_group": "Cmcm", "property": "electric field gradients and quadrupole couplings", "method": {"name": "r²SCAN", "program": "dft", "known_error": "In our tests on 74 crystals, 83 quadrupole couplings of various elements lay typically 10% from the measured ones, and within 25% four times in five, though small ones can be far off."}, "notes": ["The gradients are for atoms at rest. Vzz is the tensor's principal value of largest size. A coupling is the size of eQVzz/h, for the isotope's tabulated quadrupole moment Q (Stone, IAEA, INDC(NDS)-0833, 2021).", "Spin–orbit coupling is left out, which can move the gradients at and beside Sb. In our tests it moved some heavy elements' by next to nothing, and Bi's in Bi₂Se₃ by over half.", "Our tests had no ²H."], "caution": "Some of these results are doubtful; see the notes after them.", "values": {"sites": {"Li": {"Vzz_1e21_V_per_m2": 0.035, "asymmetry": 0.26, "isotope": "7Li", "quadrupole_coupling_size_MHz": 0.034, "highest_NQR_line_MHz": 0.017}, "Ba": {"Vzz_1e21_V_per_m2": 11.3, "asymmetry": 0.89, "isotope": "137Ba", "quadrupole_coupling_size_MHz": 64.7, "highest_NQR_line_MHz": 36.4}, "Sb": {"Vzz_1e21_V_per_m2": 7.34, "asymmetry": 0.04, "Vzz_axis": "along c", "isotope": "121Sb", "quadrupole_coupling_size_MHz": 96.4, "highest_NQR_line_MHz": 28.9}, "H": {"Vzz_1e21_V_per_m2": 0.27, "asymmetry": 0.09, "isotope": "2H", "quadrupole_coupling_size_MHz": 0.019, "highest_NQR_line_MHz": 0.015}}}, "structure": {"cell": {"a": 4.709, "b": 12.188, "c": 7.538}, "sites": [["Li", "8f", 0, 0.1553, 0.0617], ["Ba", "4c", 0, 0.4253, 0.25], ["Sb", "4c", 0, 0.7072, 0.25], ["H", "4a", 0, 0, 0]], "relaxed_in": "r²SCAN", "starting_structure": "a calculated one from the Alexandria database"}, "ground_state": {"method": "r²SCAN", "program": "dft", "energy_above_hull_meV_per_atom": 29, "magnetic_order": "none"}, "notes_on_the_results": {"notes": ["By Löwdin's projections, Sb's p orbital along the axis of Vzz holds 1.47 electrons, and the two across it 1.49 each on average. These counts move charge from anions to cations, so they compare only between sites with like neighbours, and to about 0.03 electron. In our tests an imbalance of under 0.2 electron followed the gradient poorly.", "Where the asymmetry is near 1, Vzz's sign and axis say little.", "The remaining notes are on the crystal's structure and ground state.", "Without spin–orbit coupling, a narrow gap in r²SCAN of a compound of Sb, Te, Hg or Tl can be too wide as well as too narrow."]}, "run_times": {"this_property": ["r²SCAN single point with electric field gradients (10 atoms, 192 k-points): 14 s on 4 vCPUs (Intel Xeon).", "r²SCAN single point (10 atoms, 192 k-points): 17 s on 4 vCPUs (Intel Xeon).", "Together these used 2.1 vCPU-minutes."]}}